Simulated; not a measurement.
{"formula": "BaAuZn2Ge", "space_group": "I4mm", "property": "phonon-limited electrical resistivity", "method": {"name": "Harmonic phonons and their coupling to the electrons by linear response in PBEsol, with spin–orbit coupling, and then the Boltzmann equation, whose result our own script scales to the converged plasma energy", "program": "dft", "known_error": "In our tests on 16 heavy metals it gave 0.6 to 1.3 times the measured resistivities, and typically 0.85 times."}, "notes": ["The mesh of phonons stands for a supercell 13 Å wide. The electrons' smearing of 0.4 eV, with which the phonons were calculated, can hide a weak charge-density wave. For the sums over the Fermi surface, the phonons and their coupling were interpolated onto a much denser mesh.", "The resistivity that is given without an axis is the inverse of the conductivity's mean over directions, the mean free path is a mean too, and the plasma energy a root mean square.", "In our tests on 19 superconductors, which were without spin–orbit coupling, λ in PBEsol missed the value inferred from experiment by a factor of 1.4 on average.", "It's in PBEsol since we don't run r²SCAN's linear response with spin–orbit coupling."], "caution": "Some of these results are doubtful; see the notes after them.", "structure": {"cell": {"a": 4.441, "c": 11.172}, "sites": [["Ba", "2a", 0, 0, 0], ["Au", "2a", 0, 0, 0.375], ["Zn", "4b", 0, 0.5, 0.2447], ["Ge", "2a", 0, 0, 0.6216]], "relaxed_in": "r²SCAN", "starting_structure": "a calculated one from the Open Quantum Materials Database"}, "values": {"resistivity_300K_microohm_cm": 21, "resistivity_by_axis_300K_microohm_cm": {"a": 23, "c": 17}, "resistivity_rise_300K_percent_per_K": 0.35, "resistivity_77K_microohm_cm": 4.2, "resistivity_of_8nm_wire_along_best_of_three_axes_300K_microohm_cm": 31, "current_weighted_mean_free_path_300K_nm": 8.4, "drude_lifetime_300K_fs": 9.9, "electronic_thermal_conductivity_by_wiedemann_franz_300K_W_per_m_K": 36, "plasma_energy_eV": 4.9, "plasma_energy_by_axis_eV": {"a": 4.7, "c": 5.3}, "root_mean_square_fermi_speed_1e6_m_per_s": 0.73, "states_of_both_spins_at_fermi_level_per_eV_per_atom": 0.37, "electron_phonon_coupling_lambda": 0.43, "transport_electron_phonon_coupling": 0.42, "phonon_energy_below_which_half_of_the_transport_coupling_lies_meV": 9.9, "phonon_energy_below_which_half_of_the_resistivity_at_77K_lies_meV": 8.6}, "ground_state": {"method": "r²SCAN", "program": "dft", "energy_above_hull_meV_per_atom": 6, "magnetic_order": "none"}, "notes_on_the_results": {"notes": ["The values aren't for the structure given, but for the one to which it relaxes again in PBEsol without spin–orbit coupling, where its volume is 3.4% smaller and its cell's proportions change by 2%.", "In μΩ cm, the resistivity is 1207 times the transport coupling, λ_tr, over the square of the plasma energy in eV, times 0.98 for how fully 300 K excites the phonons, and times 0.99 for the rest: the current favours the states that scatter least, and the bands change within kT of the Fermi level. The rise with temperature and the value at 77 K are by Ziman's formula, which at 77 K lay 10 to 80% above the full Boltzmann equation in our tests.", "The wire is a square one along c, the best of three directions at right angles, whose walls scatter every electron diffusely. Wires in other directions may differ: in our two tests on cubic metals, they gave up to 7% more in NiAl, and about twice as much in ReO₃.", "The mean free path isn't scaled to the converged plasma energy, and its convergence with the mesh for the Fermi surface wasn't checked. With an eighth of the points on the mesh for the Fermi surface, the resistivity comes out within 1%, and the wire's differs by 1%. The full mesh's density of states is within 3% of the converged one. The phonons' own mesh wasn't refined. At q = (0.5, 0, 0.5) in the reciprocal axes of the cell that is given, where a distortion would double the primitive cell, the phonons are merely interpolated, so an instability there could be missed."]}, "run_times": {"this_property": ["PBEsol single point, 2 runs (5 atoms): 3 s (75 k-points) and 7 s (864 k-points) on 4 vCPUs.", "PBEsol relaxation (5 atoms, 400 k-points, 6 steps): 9 s on 4 vCPUs (Intel Xeon 6975P-C).", "PBEsol+SOC DFPT electron–phonon coupling with its ground state, Boltzmann resistivity and Eliashberg equations (5 atoms, 432 k-points, 16-point q-mesh, 8,192-point fine k- and q-mesh): 3.4 h on 60 vCPUs (Intel Xeon).", "Together these used 203 vCPU-hours."]}}